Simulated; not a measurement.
{"formula": "RbB3N2H12", "space_group": "P2_1/c", "property": "electric field gradients and quadrupole couplings", "method": {"name": "r²SCAN", "program": "dft", "known_error": "In our tests on 74 crystals, 83 quadrupole couplings of various elements lay typically 10% from the measured ones, and within 25% four times in five, though small ones can be far off."}, "notes": ["The gradients are for atoms at rest. Vzz is the tensor's principal value of largest size. A coupling is the size of eQVzz/h, for the isotope's tabulated quadrupole moment Q (Stone, IAEA, INDC(NDS)-0833, 2021). A site's number counts its element's sites in the structure's order.", "Our tests had no ²H, and no ¹⁴N in a molecule. Where water or a CH₃, NH₃ or NH₄ group turns, a measured coupling is an average, and can be far smaller.", "The remaining notes are on the crystal's structure and ground state.", "The gap in r²SCAN is typically 20 to 30% too narrow, by our tests."], "caution": "Some of these results are doubtful; see the notes after them.", "values": {"sites": {"Rb": {"Vzz_1e21_V_per_m2": 1.59, "asymmetry": 0.47, "isotope": "87Rb", "quadrupole_coupling_size_MHz": 5.12, "highest_NQR_line_MHz": 2.65}, "B1": {"Vzz_1e21_V_per_m2": 1.29, "asymmetry": 0.09, "Vzz_axis": "towards a neighbouring N", "isotope": "11B", "quadrupole_coupling_size_MHz": 1.26, "highest_NQR_line_MHz": 0.633}, "B2": {"Vzz_1e21_V_per_m2": 1.21, "asymmetry": 0.14, "Vzz_axis": "towards a neighbouring N", "isotope": "11B", "quadrupole_coupling_size_MHz": 1.19, "highest_NQR_line_MHz": 0.598}, "B3": {"Vzz_1e21_V_per_m2": -1.06, "asymmetry": 0.87, "Vzz_axis": "at 32° to the line to its nearest atom, an H", "isotope": "11B", "quadrupole_coupling_size_MHz": 1.04, "highest_NQR_line_MHz": 0.584}, "N1": {"Vzz_1e21_V_per_m2": -3.04, "asymmetry": 0.93, "isotope": "14N", "quadrupole_coupling_size_MHz": 1.5, "highest_NQR_line_MHz": 1.48}, "N2": {"Vzz_1e21_V_per_m2": -3.2, "asymmetry": 0.94, "isotope": "14N", "quadrupole_coupling_size_MHz": 1.58, "highest_NQR_line_MHz": 1.56}, "H1": {"Vzz_1e21_V_per_m2": 1.77, "asymmetry": 0.06, "isotope": "2H", "quadrupole_coupling_size_MHz": 0.123, "highest_NQR_line_MHz": 0.094}, "H2": {"Vzz_1e21_V_per_m2": 1.79, "asymmetry": 0.01, "isotope": "2H", "quadrupole_coupling_size_MHz": 0.124, "highest_NQR_line_MHz": 0.093}, "H3": {"Vzz_1e21_V_per_m2": 1.77, "asymmetry": 0.09, "isotope": "2H", "quadrupole_coupling_size_MHz": 0.122, "highest_NQR_line_MHz": 0.094}, "H4": {"Vzz_1e21_V_per_m2": 1.76, "asymmetry": 0.07, "isotope": "2H", "quadrupole_coupling_size_MHz": 0.122, "highest_NQR_line_MHz": 0.094}, "H5": {"Vzz_1e21_V_per_m2": 1.83, "asymmetry": 0.03, "isotope": "2H", "quadrupole_coupling_size_MHz": 0.127, "highest_NQR_line_MHz": 0.096}, "H6": {"Vzz_1e21_V_per_m2": 1.76, "asymmetry": 0.08, "isotope": "2H", "quadrupole_coupling_size_MHz": 0.122, "highest_NQR_line_MHz": 0.094}, "H7": {"Vzz_1e21_V_per_m2": 1.81, "asymmetry": 0.02, "isotope": "2H", "quadrupole_coupling_size_MHz": 0.125, "highest_NQR_line_MHz": 0.094}, "H8": {"Vzz_1e21_V_per_m2": 1.81, "asymmetry": 0.06, "isotope": "2H", "quadrupole_coupling_size_MHz": 0.125, "highest_NQR_line_MHz": 0.096}, "H9": {"Vzz_1e21_V_per_m2": 3.42, "asymmetry": 0.03, "isotope": "2H", "quadrupole_coupling_size_MHz": 0.236, "highest_NQR_line_MHz": 0.179}, "H10": {"Vzz_1e21_V_per_m2": 3.4, "asymmetry": 0.04, "isotope": "2H", "quadrupole_coupling_size_MHz": 0.235, "highest_NQR_line_MHz": 0.179}, "H11": {"Vzz_1e21_V_per_m2": 3.32, "asymmetry": 0.05, "isotope": "2H", "quadrupole_coupling_size_MHz": 0.23, "highest_NQR_line_MHz": 0.175}, "H12": {"Vzz_1e21_V_per_m2": 3.43, "asymmetry": 0.06, "isotope": "2H", "quadrupole_coupling_size_MHz": 0.237, "highest_NQR_line_MHz": 0.181}}}, "structure": {"cell": {"a": 7.462, "b": 4.741, "c": 19.362, "beta": 96.93}, "sites": [["Rb", "4e", 0.0218, 0.1344, 0.1306], ["B", "4e", 0.2495, 0.1423, 0.3088], ["B", "4e", 0.2825, 0.6408, 0.5123], ["B", "4e", 0.398, 0.7051, 0.142], ["N", "4e", 0.427, 0.693, 0.0637], ["N", "4e", 0.4507, 0.0262, 0.3141], ["H", "4e", 0.1334, 0.7406, 0.5164], ["H", "4e", 0.1495, -0.0186, 0.2731], ["H", "4e", 0.2458, 0.1233, 0.7825], ["H", "4e", 0.2051, 0.3463, 0.8674], ["H", "4e", 0.2497, 0.6102, 0.149], ["H", "4e", 0.3212, 0.6639, 0.4529], ["H", "4e", 0.2859, 0.1083, 0.0292], ["H", "4e", 0.4094, 0.5504, 0.6618], ["H", "4e", 0.4265, 0.4869, 0.0487], ["H", "4e", 0.4541, 0.6752, 0.8329], ["H", "4e", 0.4477, 0.2316, 0.9423], ["H", "4e", 0.4852, 0.0034, 0.265]], "relaxed_in": "r²SCAN", "starting_structure": "a measured one from the Crystallography Open Database"}, "ground_state": {"method": "r²SCAN", "program": "dft", "energy_above_hull_meV_per_atom": 44, "magnetic_order": "none"}, "notes_on_the_results": {"notes": ["By Löwdin's projections, B1's p orbital along the axis of Vzz holds 0.64 electrons, and the two across it 0.97 each on average; B2's p orbital along the axis of Vzz holds 0.64 electrons, and the two across it 0.96 each on average; B3's p orbital along the axis of Vzz holds 0.95 electrons, and the two across it 0.66 each on average. These counts move charge from anions to cations, so they compare only between sites with like neighbours, and to about 0.03 electron. In our tests such counts followed large changes of a gradient, but not always those of about 10%.", "Where the asymmetry is near 1, Vzz's sign and axis say little."]}, "run_times": {"this_property": ["r²SCAN single point with electric field gradients (72 atoms, 70 k-points): 16 s on 16 vCPUs (AMD EPYC).", "r²SCAN single point (72 atoms, 70 k-points): 35 s on 16 vCPUs (AMD EPYC).", "Together these used 14 vCPU-minutes."]}}